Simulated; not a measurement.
{"material": "I4/mcm Ta₂Si(112) on P4/nmm ZrSiSe(001)", "family": "joints between two conductors", "design": {"substrate": "ZrSiSe", "film": "Ta2Si", "fit": 1}, "method": "One abrupt interface between two stoichiometric slabs in vacuum, at 0 K, with the film strained to the substrate. Indices are on the axes of each space group's standard setting. Each crystal was relaxed beforehand in r²SCAN+rVV10 in VASP. The learned potential PET-MAD ranked its faces and endings, and with D3 chose the arrangement, and but for magnetic metals and some other magnets set the film's thinning and inner displacements and each slab's far face, which DFT holds as they are. r²SCAN+rVV10 in our DFT code (PAW, 480 eV, dipole correction) relaxed up to 6 Å on each side of the interface, and the same atoms of each slab alone, for up to three pairs of endings. The values are those of the pair with the highest work of separation less the cost of its two cuts, which is the potential's less what the bare slabs gain in DFT.", "check_against_measurements": {"summary": "The works were compared with published values for 30 pairs. The 6 pairs of solid elements, whose values rest on estimated surface energies, were 0.27 J/m² off (root mean square), but the 24 of a metal on a carbide, nitride or boride, mostly measured as liquid drops and then raised by 28% (the median by which the solid metals' calculated surface energies exceed their liquids' measured surface tensions), were 1.3 J/m² too high on average, and their differences hardly beat predicting none (1.15 against 1.26 J/m²). The work functions of 41 faces, nearly all of elements, were 0.31 eV off, and 0.11 eV too low on average. Works between other compounds, and the distance, are unchecked. About a fifth of the library was added after this comparison: most of its magnets, ordered alloys and semimetals, every crystal of over 24 atoms, and those with Pr, Nd or a noble gas.", "properties": {"work of separation": {"bar": "missed, with an error in a change of 1.18 J/m², against a bar of 0.45 and 1.44 for predicting no change", "least_change_taken_as_resolved": "1.45 J/m²"}, "contact potential": {"bar": "missed, with an error in a change of 0.41 eV, against a bar of 0.30 and 0.82 for predicting no change", "least_change_taken_as_resolved": "0.45 eV"}}}, "warnings": ["Nothing tests how far the two crystals would react in time, or whether this interface could be grown. Other faces, endings or oxygen contents can give very different values."], "caution": "Some of these results are doubtful; see the notes after them.", "substrate": {"formula": "ZrSiSe", "space_group": "P4/nmm", "lattice_lengths_A": [3.61, 3.61, 8.538], "face": "(001)", "cells_in_the_ending": 1, "outer_planes_before_relaxing": "Se, Zr at 1.0 Å", "on_the_relaxed_bare_face": "each element's outermost atom lies at a depth of 0.0 Å for Se, 1.1 Å for Zr and 3.3 Å for Si", "bare_work_function_eV": 4.94}, "film": {"formula": "Ta2Si", "space_group": "I4/mcm", "lattice_lengths_A": [6.152, 6.152, 5.042], "face": "(112)", "cells_in_the_ending": 1, "outer_planes_before_relaxing": "Ta, Ta at 0.8 Å, Ta₂Si₂ at 1.5 Å, Ta at 2.2 Å", "on_the_relaxed_bare_face": "each element's outermost atom lies at a depth of 0.0 Å for Ta and 1.0 Å for Si", "note": "The lattice lengths are the unstrained crystal's, and the bare levels the strained film's.", "bare_work_function_eV": 3.78}, "fit": "3 cells of Ta₂Si(112) on 10 of ZrSiSe(001), with [3-1-1] along [1-10], in 130.3 Å² and 228 atoms; the film is strained by +1.6% and −2.3% in the plane and +0.4% along its normal", "values": {"work_of_separation_J_per_m2": 1.57, "shortest_distance_across_A": 2.49, "contact_potential_eV": -1.16}, "standard_errors": {"work_of_separation_J_per_m2": 0.08, "contact_potential_eV": 0.15, "shortest_distance_across_A": 0.03}, "definitions": {"work_of_separation_J_per_m2": "The energy to part the interface into two relaxed slabs, with the film still strained.", "shortest_distance_across_A": "The shortest distance between an atom of the substrate and one of the film.", "contact_potential_eV": "The film's work function less the substrate's, on the bare faces that join.", "standard_errors": "Rough allowances for tied endings, a field in a slab, charge in r²SCAN's bands or a semimetal's gap on the k-mesh. They aren't statistical, and leave out the method's own error."}, "search": ["the learned potential PET-MAD, with D3's dispersion, relaxed 30 placings of 3 pairs of endings, and has a work of separation of 1.83 J/m² for this one", "ZrSiSe ends, before relaxing and in one cell of its face, in Se, Zr at 1.0 Å", "Ta₂Si ends, before relaxing and in one cell of its face, in Ta, Ta at 0.8 Å, Ta₂Si₂ at 1.5 Å, Ta at 2.2 Å"], "other_endings": ["in the same DFT with Ta₂Si ending in Ta, Ta₂Si₂ at 0.7 Å, Ta at 1.4 Å, Ta at 2.2 Å, which ranks 0.02 J/m² behind: contact potential −0.86 eV and work of separation 1.41 J/m², with a bare work function of 4.08 eV for Ta₂Si and Ta–Se nearest across (its joined cell's furthest atom, of Ta, moved 0.34 Å)", "in the same DFT with Ta₂Si ending in Ta₂Si₂, Ta at 0.7 Å, Ta at 1.5 Å, Ta₂Si₂ at 2.2 Å, which ranks 0.38 J/m² behind: contact potential −0.80 eV and work of separation 1.20 J/m², with a bare work function of 4.14 eV for Ta₂Si and Si–Se nearest across (its joined cell's furthest atom, of Se, moved 0.23 Å)", "another pair of endings ties with the first, in this ranking or in the potential's alone, so its values could have come first"], "bonding": "shortest distance across 2.49 Å (Ta–Se, the film's atom first); contacts within 1.17 times their covalent radii and 0.7 Å of both atoms' shortest: Ta–Se 13.0 per nm² at 2.49–3.31 Å, Ta–Zr 1.5 per nm² at 3.20–3.27 Å", "structure": {"cell_A": [[-7.219, 7.219, 0.0], [-10.829, -7.219, 0.0], [0.0, 0.0, 43.2]], "symbols": "Se Zr Si Si Zr Se Se Zr Si Si Zr Se Se Zr Si Si Zr Se Se Zr Si Si Zr Se Se Zr Si Si Zr Se Se Zr Si Si Zr Se Se Zr Si Si Zr Se Se Zr Si Si Zr Se Se Zr Si Si Zr Se Se Zr Si Si Zr Se Se Zr Si Si Zr Se Se Zr Si Si Zr Se Se Zr Si Si Zr Se Se Zr Si Si Zr Se Se Zr Si Si Zr Se Se Zr Si Si Zr Se Se Zr Si Si Zr Se Se Zr Si Si Zr Se Se Zr Si Si Zr Se Se Zr Si Si Zr Se Ta Ta Si Si Ta Ta Ta Ta Si Si Ta Ta Ta Ta Si Si Ta Ta Ta Ta Si Si Ta Ta Ta Ta Si Si Ta Ta Ta Ta Si Si Ta Ta Ta Ta Si Si Ta Ta Ta Ta Si Si Ta Ta Ta Ta Si Si Ta Ta Ta Ta Si Si Ta Ta Ta Ta Si Si Ta Ta Ta Ta Si Si Ta Ta Ta Ta Si Si Ta Ta Ta Ta Si Si Ta Ta Ta Ta Si Si Ta Ta Ta Ta Si Si Ta Ta Ta Ta Si Si Ta Ta Ta Ta Si Si Ta Ta", "substrate_atoms": 120, "positions_from_the_learned_potential_A": [[-12.64, 0.0, 7.18], [-14.44, 1.81, 8.31], [-14.44, 0.0, 10.45], [-12.64, 1.8, 10.45], [-12.63, -0.0, 12.6], [-14.44, 1.8, 13.64], [-12.63, -0.0, 15.8], [-14.44, 1.8, 16.84], [-14.42, 0.0, 18.98], [-12.62, 1.79, 18.98], [-12.6, -0.0, 21.15], [-14.43, 1.84, 22.13], [-9.03, -3.61, 7.18], [-10.83, -1.8, 8.31], [-10.83, -3.61, 10.45], [-9.03, -1.81, 10.45], [-9.02, -3.61, 12.6], [-10.83, -1.8, 13.64], [-9.02, -3.61, 15.8], [-10.83, -1.8, 16.84], [-10.85, -3.6, 18.97], [-9.04, -1.8, 18.96], [-9.05, -3.62, 21.06], [-10.8, -1.83, 22.41], [-9.03, 0.0, 7.18], [-10.83, 1.81, 8.31], [-10.83, 0.0, 10.45], [-9.03, 1.8, 10.45], [-9.02, 0.0, 12.6], [-10.83, 1.8, 13.64], [-9.02, 0.0, 15.8], [-10.83, 1.8, 16.84], [-10.83, 0.0, 18.99], [-9.02, 1.81, 19.0], [-9.04, 0.01, 21.08], [-10.86, 1.86, 22.4], [-9.03, 3.61, 7.18], [-3.61, -1.8, 8.31], [-10.83, 3.61, 10.45], [-9.03, 5.41, 10.45], [-9.02, 3.61, 12.6], [-3.61, -1.8, 13.64], [-9.02, 3.61, 15.8], [-3.61, -1.8, 16.84], [-10.8, 3.6, 18.97], [-9.03, 5.4, 18.99], [-9.03, 3.6, 21.16], [-3.67, -1.86, 22.29], [-5.42, -3.61, 7.18], [-7.22, -1.8, 8.31], [-7.22, -3.61, 10.45], [-5.42, -1.81, 10.45], [-5.41, -3.61, 12.6], [-7.22, -1.8, 13.64], [-5.41, -3.61, 15.8], [-7.22, -1.8, 16.84], [-7.22, -3.62, 18.95], [-5.4, -1.82, 18.95], [-12.57, 3.57, 21.07], [-7.16, -1.89, 21.87], [-5.42, 0.0, 7.18], [-7.22, 1.81, 8.31], [-7.22, 0.0, 10.45], [-5.42, 1.8, 10.45], [-5.41, 0.0, 12.6], [-7.22, 1.8, 13.64], [-5.41, 0.0, 15.8], [-7.22, 1.8, 16.84], [-7.22, 0.01, 18.97], [-5.42, 1.81, 18.99], [-5.4, -0.01, 21.08], [-7.2, 1.61, 22.46], [-5.42, 3.61, 7.18], [-7.22, 5.42, 8.31], [-7.22, 3.61, 10.45], [-5.42, 5.41, 10.45], [-5.41, 3.61, 12.6], [-7.22, 5.41, 13.64], [-5.41, 3.61, 15.8], [-7.22, 5.41, 16.84], [-7.22, 3.61, 19.01], [-16.24, -1.8, 18.98], [-5.42, 3.64, 21.11], [-7.28, 5.58, 22.22], [-1.81, 0.0, 7.18], [-3.61, 1.81, 8.31], [-3.61, 0.0, 10.45], [-1.81, 1.8, 10.45], [-1.8, 0.0, 12.6], [-3.61, 1.8, 13.64], [-1.8, 0.0, 15.8], [-3.61, 1.8, 16.84], [-3.62, -0.01, 18.96], [-1.82, 1.81, 18.97], [-1.86, -0.01, 21.09], [-3.61, 1.79, 22.16], [-12.64, -3.61, 7.18], [-14.44, -1.8, 8.31], [-3.61, 3.61, 10.45], [-12.64, -1.81, 10.45], [-12.63, -3.61, 12.6], [-14.44, -1.8, 13.64], [-12.63, -3.61, 15.8], [-14.44, -1.8, 16.84], [-14.45, -3.6, 18.99], [-12.64, -1.79, 19.0], [-12.66, -3.57, 21.11], [-14.43, -1.72, 22.4], [-16.25, 0.0, 7.18], [-10.83, -5.41, 8.31], [-0.0, 0.0, 10.45], [-9.03, -5.42, 10.45], [-16.24, 0.0, 12.6], [-10.83, -5.41, 13.64], [-16.24, 0.0, 15.8], [-10.83, -5.41, 16.84], [-0.01, -0.01, 18.96], [-9.02, -5.42, 18.95], [-16.21, 0.01, 21.06], [-10.85, -5.42, 21.99], [-1.62, 0.77, 35.75], [-4.21, 1.5, 35.74], [-8.56, 5.34, 36.01], [-5.66, -0.69, 36.02], [-8.05, -1.27, 35.11], [-3.48, -1.16, 34.58], [-6.05, 0.85, 33.79], [-8.76, 1.69, 33.77], [-5.87, -1.75, 33.75], [-8.93, 4.31, 33.74], [-2.93, 1.18, 33.02], [-7.98, -1.09, 32.32], [-9.38, 5.71, 31.6], [-4.83, -0.74, 31.59], [-0.77, 0.68, 31.59], [-5.01, 1.88, 31.59], [-7.45, 1.26, 30.89], [-2.84, 1.35, 30.15], [-6.67, -1.53, 29.42], [-9.34, -0.68, 29.43], [-5.28, 0.68, 29.43], [-1.1, -0.49, 29.42], [-3.51, -1.14, 28.72], [-7.37, 1.36, 27.96], [-1.52, 0.95, 27.28], [-4.24, 1.75, 27.25], [-8.59, 5.55, 27.23], [-5.61, -0.47, 27.25], [-8.03, -1.14, 26.58], [-3.47, -1.02, 25.84], [-6.07, 1.0, 25.11], [-8.82, 1.79, 25.07], [-5.83, -1.62, 24.97], [-8.98, 4.4, 25.02], [-2.94, 1.29, 24.61], [-8.06, -0.86, 23.94], [-10.04, 3.17, 35.75], [-5.41, -3.32, 35.74], [-9.77, 0.53, 36.01], [-14.08, 1.71, 36.02], [-9.26, -6.08, 35.11], [-11.9, 1.24, 34.58], [-7.25, -3.96, 33.79], [-9.97, -3.12, 33.77], [-14.29, 0.66, 33.75], [-10.13, -0.5, 33.74], [-11.35, 3.59, 33.02], [-9.18, -5.9, 32.32], [-10.58, 0.89, 31.6], [-13.25, 1.67, 31.59], [-9.19, 3.09, 31.59], [-6.22, -2.93, 31.59], [-8.65, -3.56, 30.89], [-11.26, 3.76, 30.15], [-15.09, 0.88, 29.42], [-10.55, -5.49, 29.43], [-6.49, -4.13, 29.43], [-9.52, 1.92, 29.42], [-11.94, 1.27, 28.74], [-8.57, -3.45, 27.96], [-9.96, 3.35, 27.25], [-5.45, -3.08, 27.23], [-9.8, 0.73, 27.26], [-14.03, 1.93, 27.25], [-9.23, -5.95, 26.56], [-11.91, 1.39, 25.86], [-7.17, -3.84, 25.07], [-9.94, -2.99, 25.01], [-14.22, 0.75, 25.04], [-10.22, -0.39, 25.13], [-11.37, 3.69, 24.42], [-9.14, -5.66, 23.88], [-11.24, -1.64, 35.75], [-13.83, -0.91, 35.74], [-10.97, -4.28, 36.01], [-4.46, 4.12, 36.02], [-6.85, 3.54, 35.11], [-13.1, -3.57, 34.58], [-15.67, -1.56, 33.79], [-7.56, 6.51, 33.77], [-4.66, 3.07, 33.75], [-11.34, -5.31, 33.74], [-12.55, -1.22, 33.02], [-6.77, 3.72, 32.32], [-11.78, -3.92, 31.6], [-14.46, -3.14, 31.59], [-10.4, -1.72, 31.59], [-14.64, -0.53, 31.59], [-6.25, 6.07, 30.89], [-12.46, -1.06, 30.15], [-5.47, 3.28, 29.42], [-8.14, 4.13, 29.43], [-14.91, -1.72, 29.43], [-10.72, -2.9, 29.42], [-13.14, -3.55, 28.71], [-17.0, -1.04, 27.95], [-11.18, -1.47, 27.3], [-13.87, -0.67, 27.26], [-10.97, -4.08, 27.23], [-4.41, 4.35, 27.22], [-6.84, 3.7, 26.6], [-13.08, -3.43, 25.83], [-15.59, -1.42, 24.96], [-7.53, 6.58, 25.02], [-4.66, 3.18, 25.01], [-11.35, -5.23, 25.04], [-12.59, -1.19, 24.4], [-6.83, 3.73, 23.91]], "relaxed_positions_A": [[-12.64, 0.0, 7.18], [-14.44, 1.81, 8.31], [-14.44, 0.0, 10.45], [-12.64, 1.8, 10.45], [-12.63, 0.0, 12.6], [-14.44, 1.8, 13.64], [-12.63, 0.0, 15.8], [-14.44, 1.8, 16.84], [-14.43, 0.0, 18.99], [-12.63, 1.79, 18.99], [-12.62, 0.01, 21.15], [-14.45, 1.84, 22.19], [-9.03, -3.61, 7.18], [-10.83, -1.8, 8.31], [-10.83, -3.61, 10.45], [-9.03, -1.81, 10.45], [-9.02, -3.61, 12.6], [-10.83, -1.8, 13.64], [-9.02, -3.61, 15.8], [-10.83, -1.8, 16.84], [-10.84, -3.6, 18.98], [-9.04, -1.79, 18.98], [-9.05, -3.62, 21.08], [-10.83, -1.81, 22.42], [-9.03, 0.0, 7.18], [-10.83, 1.81, 8.31], [-10.83, 0.0, 10.45], [-9.03, 1.8, 10.45], [-9.02, 0.0, 12.6], [-10.83, 1.8, 13.64], [-9.02, 0.0, 15.8], [-10.83, 1.8, 16.84], [-10.84, 0.0, 19.01], [-9.02, 1.82, 19.02], [-9.03, 0.03, 21.1], [-10.86, 1.88, 22.39], [-9.03, 3.61, 7.18], [-3.61, -1.8, 8.31], [-10.83, 3.61, 10.45], [-9.03, 5.41, 10.45], [-9.02, 3.61, 12.6], [-3.61, -1.8, 13.64], [-9.02, 3.61, 15.8], [-3.61, -1.8, 16.84], [-10.82, 3.61, 18.98], [-9.04, 5.4, 19.0], [-9.06, 3.61, 21.16], [-3.66, -1.88, 22.31], [-5.42, -3.61, 7.18], [-7.22, -1.8, 8.31], [-7.22, -3.61, 10.45], [-5.42, -1.81, 10.45], [-5.41, -3.61, 12.6], [-7.22, -1.8, 13.64], [-5.41, -3.61, 15.8], [-7.22, -1.8, 16.84], [-7.22, -3.62, 18.96], [-5.4, -1.81, 18.97], [-12.58, 3.57, 21.09], [-7.19, -1.86, 21.89], [-5.42, 0.0, 7.18], [-7.22, 1.81, 8.31], [-7.22, 0.0, 10.45], [-5.42, 1.8, 10.45], [-5.41, 0.0, 12.6], [-7.22, 1.8, 13.64], [-5.41, 0.0, 15.8], [-7.22, 1.8, 16.84], [-7.21, 0.02, 18.98], [-5.42, 1.82, 19.02], [-5.42, -0.02, 21.11], [-7.21, 1.59, 22.58], [-5.42, 3.61, 7.18], [-7.22, 5.42, 8.31], [-7.22, 3.61, 10.45], [-5.42, 5.41, 10.45], [-5.41, 3.61, 12.6], [-7.22, 5.41, 13.64], [-5.41, 3.61, 15.8], [-7.22, 5.41, 16.84], [-7.22, 3.61, 19.02], [-16.24, -1.81, 19.0], [-5.41, 3.65, 21.11], [-7.28, 5.51, 22.24], [-1.81, 0.0, 7.18], [-3.61, 1.81, 8.31], [-3.61, 0.0, 10.45], [-1.81, 1.8, 10.45], [-1.8, 0.0, 12.6], [-3.61, 1.8, 13.64], [-1.8, 0.0, 15.8], [-3.61, 1.8, 16.84], [-3.61, -0.01, 18.99], [-1.81, 1.81, 19.0], [-1.84, -0.02, 21.13], [-3.62, 1.79, 22.21], [-12.64, -3.61, 7.18], [-14.44, -1.8, 8.31], [-3.61, 3.61, 10.45], [-12.64, -1.81, 10.45], [-12.63, -3.61, 12.6], [-14.44, -1.8, 13.64], [-12.63, -3.61, 15.8], [-14.44, -1.8, 16.84], [-14.43, -3.6, 19.01], [-12.63, -1.79, 19.02], [-12.65, -3.58, 21.12], [-14.41, -1.74, 22.46], [-16.25, 0.0, 7.18], [-10.83, -5.41, 8.31], [-0.0, 0.0, 10.45], [-9.03, -5.42, 10.45], [-16.24, 0.0, 12.6], [-10.83, -5.41, 13.64], [-16.24, 0.0, 15.8], [-10.83, -5.41, 16.84], [-0.01, -0.01, 18.99], [-9.02, -5.42, 18.97], [-16.22, 0.01, 21.1], [-10.82, -5.41, 22.04], [-1.57, 0.76, 35.89], [-4.16, 1.49, 35.88], [-8.52, 5.34, 36.15], [-5.61, -0.7, 36.16], [-8.01, -1.27, 35.25], [-3.43, -1.17, 34.72], [-6.0, 0.85, 33.92], [-8.72, 1.69, 33.91], [-5.82, -1.75, 33.88], [-8.88, 4.31, 33.88], [-2.88, 1.18, 33.16], [-7.93, -1.09, 32.45], [-9.33, 5.7, 31.73], [-4.79, -0.74, 31.73], [-0.72, 0.68, 31.73], [-4.97, 1.88, 31.73], [-7.41, 1.25, 31.02], [-2.79, 1.35, 30.29], [-6.63, -1.53, 29.56], [-9.3, -0.68, 29.56], [-5.24, 0.68, 29.57], [-1.05, -0.49, 29.55], [-3.47, -1.13, 28.8], [-7.34, 1.3, 28.1], [-1.49, 0.93, 27.41], [-4.23, 1.73, 27.39], [-8.55, 5.53, 27.33], [-5.58, -0.5, 27.35], [-8.0, -1.18, 26.69], [-3.44, -1.04, 25.91], [-6.0, 0.93, 25.19], [-8.79, 1.76, 25.15], [-5.81, -1.69, 25.08], [-8.96, 4.38, 25.12], [-2.89, 1.26, 24.64], [-7.99, -0.86, 24.03], [-9.99, 3.17, 35.89], [-5.36, -3.32, 35.88], [-9.72, 0.52, 36.15], [-14.04, 1.71, 36.16], [-9.21, -6.09, 35.25], [-11.85, 1.24, 34.72], [-7.2, -3.97, 33.92], [-9.92, -3.12, 33.91], [-14.24, 0.66, 33.88], [-10.09, -0.5, 33.88], [-11.3, 3.58, 33.16], [-9.13, -5.91, 32.45], [-10.53, 0.89, 31.73], [-13.21, 1.67, 31.73], [-9.15, 3.08, 31.73], [-6.17, -2.94, 31.73], [-8.61, -3.56, 31.02], [-11.21, 3.75, 30.29], [-15.05, 0.87, 29.56], [-10.5, -5.49, 29.56], [-6.44, -4.13, 29.57], [-9.47, 1.91, 29.55], [-11.89, 1.28, 28.81], [-8.54, -3.5, 28.1], [-9.91, 3.32, 27.38], [-5.43, -3.09, 27.37], [-9.76, 0.7, 27.35], [-14.0, 1.92, 27.35], [-9.2, -5.97, 26.7], [-11.87, 1.38, 25.92], [-7.14, -3.9, 25.15], [-9.98, -3.02, 25.14], [-14.22, 0.7, 25.15], [-10.19, -0.42, 25.18], [-11.32, 3.65, 24.47], [-9.14, -5.73, 24.01], [-11.19, -1.64, 35.89], [-13.79, -0.91, 35.88], [-10.93, -4.29, 36.15], [-4.41, 4.12, 36.16], [-6.8, 3.54, 35.25], [-13.06, -3.57, 34.72], [-15.63, -1.56, 33.92], [-7.51, 6.5, 33.91], [-4.62, 3.06, 33.88], [-11.29, -5.32, 33.88], [-12.51, -1.23, 33.16], [-6.73, 3.72, 32.45], [-11.74, -3.92, 31.73], [-14.41, -3.15, 31.73], [-10.35, -1.73, 31.73], [-14.59, -0.53, 31.73], [-6.2, 6.06, 31.02], [-12.42, -1.06, 30.29], [-5.42, 3.28, 29.56], [-8.09, 4.13, 29.56], [-14.86, -1.73, 29.57], [-10.68, -2.9, 29.55], [-13.09, -3.54, 28.8], [-16.97, -1.1, 28.09], [-11.12, -1.49, 27.41], [-13.85, -0.68, 27.39], [-10.94, -4.11, 27.34], [-4.39, 4.33, 27.33], [-6.83, 3.67, 26.69], [-13.05, -3.44, 25.92], [-15.56, -1.48, 25.08], [-7.52, 6.57, 25.12], [-4.62, 3.12, 25.13], [-11.32, -5.27, 25.16], [-12.57, -1.23, 24.49], [-6.77, 3.74, 24.01]], "largest_force_eV_per_A": 0.047}, "notes_on_the_results": {"warnings": ["ZrSiSe has few states at its Fermi level, which its faces, strain or doping can therefore move, and it's calculated without spin–orbit coupling."]}, "run_times": ["structure search with the learned potential PET-MAD and D3 (228 atoms): 280 s on 16 vCPUs (Intel Xeon).", "r²SCAN+rVV10 relaxation of a slab in our DFT code, 7 runs (108 to 228 atoms): 128 to 1,218 s each on 16 vCPUs (AMD EPYC, Intel Xeon).", "r²SCAN+rVV10 single point of a slab in our DFT code, 3 runs (228 atoms): 477 to 629 s each on 60 vCPUs (Intel Xeon).", "r²SCAN+rVV10 single point of a slab in our DFT code, 4 runs (108 to 120 atoms): 120 to 674 s each on 16 vCPUs (Intel Xeon)."]}